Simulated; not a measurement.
{"property": "adsorption energy beyond DFT", "adsorbate": "H2O", "adsorbate_name": "water", "adsorbate_formula": "H2O", "surface": "bare θ-TaN(0001), ending in Ta", "series": ["Adsorption of the hydrides of C, N, O and F on bare θ-TaN(0001), ending in Ta, changing the element", "Adsorption of water and the alcohols, ROH, on bare θ-TaN(0001), ending in Ta, changing the group R", "Adsorption of OHx on bare θ-TaN(0001), ending in Ta, changing the number of H", "Adsorption of oxidants on bare θ-TaN(0001), ending in Ta, changing the oxidant", "Adsorption of H2O on the bare close-packed faces of TiN, TaN and WC, changing the compound"], "definition": "The energy of the slab with one adsorbate, less those of the relaxed clean slab and the free adsorbate, so that a negative one means binding. It has no zero-point, thermal or spin–orbit term.", "slab": "The slab was cut from the bulk crystal, with 7 atomic layers, and Ta outermost on both sides. The lowest 3 are held at the bulk's places. Its cell has 48 Ta and 36 N, and one adsorbate on one side, which is 1.12 per nm².", "structures": "A value beyond DFT is from single points on r²SCAN+rVV10's lattice and structures, and not at its own minimum. The structure with the adsorbate is the lowest found in which it stays whole, from poses that learned potentials proposed. Its O is bonded to 1 Ta of the surface.", "methods": {"RPA": "Exact exchange and the RPA's correlation on PBEsol's orbitals, with PAW, cutoffs of 570 eV for the orbitals and 200 eV for the response, and the DFT code's own corrections for that cutoff and for the mesh. It takes the whole slab, without spin, in a cell 24 Å high, with a shifted 2×2 mesh, and the free adsorbate in a box. The slab has Fermi–Dirac smearing of 0.1 eV.", "the functionals": "Plane-wave PAW DFT, with a dipole correction and Gaussian smearing of 0.2 eV, extrapolated to none. r²SCAN+rVV10 relaxed the slabs at a cutoff of 570 eV with a shifted 2×2 mesh, and their energies are single points with a shifted 3×3 mesh. rev-vdW-DF2, vdW-DF2 and RPBE each relaxed the lowest structure and its references again, with no search of its own (so a looser form may be lower in it) and with the slab scaled to its own lattice, at 510 eV (570 for vdW-DF2). The free adsorbate is in a box, at Γ with 0.01 eV of smearing. The DFT code's cutoffs are the middle of a smooth edge, and its single points have its search for lower electronic states. The slab's runs have no spin."}, "known_errors": {"beyond DFT": "This sort of face and adsorbate is unchecked against measurements. In tests of convergence alone, a finer mesh or a higher response cutoff moved the RPA by 0.01 eV (1%) on average.", "the functionals": "Against 5 measured energies of small molecules on RuO₂, IrO₂ and TiN, r²SCAN+rVV10 failed our check. It missed them by 0.47 eV on average (41% of their mean), mostly binding too strongly. The other methods' errors in the energies were 31% in rev-vdW-DF2, 17% in vdW-DF2 and 36% in RPBE. Against the RPA on its own structures, on Cu, Ru, Mo and TiN, r²SCAN+rVV10 bound molecules more strongly by 0.42 eV on average (44%, in 38 cases), and atoms and radicals by 0.45 eV (12%, in 17). rev-vdW-DF2 did so by 21% and 13%. In 70 random cases, two searches that were at least as thorough as this one differed by over 0.05 eV in five (by up to 1.2 eV, or about 50%), and in a sixth only one of them found a minimum with the molecule whole. So a lower structure is missed in a few per cent or more. In 25 cases, 1.3 to 2 times the area moved the energy by 0.02 eV on average (1%), and 0.19 at most. On ten metallic faces two more held layers moved CO's and O's energies by 0.06 eV on average (2%), and by 0.13 at most."}, "notes": ["θ-TaN has the structure of WC, and isn't the usual hexagonal phase, ε. Barrier films are mostly cubic or amorphous.", "The energies here count from a higher, metastable form.", "In r²SCAN+rVV10 the search also met a lower product of a reaction, so the whole adsorbate is at best metastable."], "adsorption_energy_eV": {"RPA": -0.68, "r²SCAN+rVV10": -0.93, "rev-vdW-DF2": -0.8, "vdW-DF2": -0.63, "RPBE": -0.43}, "agreement": "All the methods agree on the sign.", "structure": {"about": "In Å, from the slab's nearest atom, with z along the outward normal.", "cell_ang": [[10.15, 0.0, 0.0], [-5.075, 8.79, 0.0], [0.0, 0.0, 26.0]], "adsorbate": ["O -0.07 0.10 2.24", "H 0.84 0.21 2.56", "H -0.40 -0.75 2.57"], "nearest_atoms_of_the_slab": ["Ta 0.00 0.00 0.00", "Ta 2.56 1.48 -0.10", "Ta 0.00 -2.94 -0.10", "Ta -2.56 -1.47 -0.10", "Ta 2.54 -1.48 -0.10", "Ta -2.56 1.46 -0.09", "Ta 0.01 2.95 -0.09", "N -1.68 0.00 -1.54", "N 0.84 1.46 -1.54", "N 0.84 -1.46 -1.55"]}, "run_times": ["the RPA on PBEsol's orbitals, in the DFT code, 2 runs (84 to 87 atoms): 166 to 171 s each on one H100.", "the RPA on PBEsol's orbitals, for the free adsorbate, in the DFT code (3 atoms): 14 s on one H200."]}